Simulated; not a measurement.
{"formula": "TlS", "space_group": "I4/mcm", "property": "an insulator's band gap by Slater's half-occupation idea, a semilocal stand-in for GW", "method": {"name": "the DFT-1/2 method, starting from the crystal as relaxed in r²SCAN+rVV10", "program": "VASP 6.6.1; Quantum ESPRESSO 7.5 for the free atoms' tabulated potentials", "run_in": "PBEsol-1/2", "in_general": "Ferreira, Marques and Teles's method (2008) adds to PBEsol the change in an atom's potential on losing half an electron, cut off to give the widest gap. It is self-consistent, without spin–orbit coupling. Against Tran and Blaha's measured gaps (2017), ours average 0.3 eV too wide for 32 semiconductors (at worst 1.0), and too narrow for five wide-gap oxides (0.5), seven wide-gap halides (1.0), and copper(I) oxide and halides (0.9). Quantum ESPRESSO's atomic code gives that change in the potential, and VASP the levels. Our own scripts trim the change, add it to the PAW data, choose the shells and radii, and find the band edges.", "caveats": ["Its base functional and its rule for d shells were kept here partly because the alternatives overshot measured gaps further, and this crystal may have been among those compared."]}, "caution": "Some of these results are doubtful; see the notes after them.", "values": {"band_gap_in_PBEsol-1/2_in_eV": 0.91, "excess_of_the_least_direct_gap_over_the_band_gap_in_PBEsol-1/2_in_eV": 0.68}, "structure": {"cell": {"a": 7.761, "c": 6.855}, "sites": [["Tl", "4a", 0, 0, 0.25], ["Tl", "4b", 0, 0.5, 0.25], ["S", "8h", 0.1745, 0.6745, 0]], "relaxed_in": "r²SCAN+rVV10", "starting_structure": "a measured one from the Crystallography Open Database"}, "notes_on_the_results": {"notes": ["Band gap in PBEsol-1/2, by VASP, on the structure that r²SCAN+rVV10 gave: 0.91 eV, indirect, from the zone-boundary point k = (1, 0, 0) to a point near k = (0.5, 0.5, 0.25). The least direct gap is 1.60 eV, at a point near k = (0, 0, 0.83). Here k is in the reciprocal axes of the conventional cell.", "In plain PBEsol, the valence top's projection on the atoms' orbitals is 63% S p and 35% Tl s. Half an electron was taken from each of S 3p and Tl 6s.", "The radii were scanned on a coarser k-mesh, where plain PBEsol gives a gap of 0.33 eV. Each shell was scanned with the other kept shells corrected. With S 3p's potential cut off at 1.48, 1.73 and 2.03 Å, the gap is 0.85, 0.91 and 0.78 eV, against 0.34 without it, so 1.69 Å was taken, at the peak of a curve through those. With Tl 6s's potential cut off at 0.61, 0.71 and 0.83 Å, the gap is 0.91, 0.91 and 0.91 eV, against 0.90 without it, so 0.71 Å was taken.", "With the correction, the projection is 59% S p and 39% Tl s at the valence top, and 50% Tl s and 36% S p at the conduction bottom. Both edges have much S p in them. The correction lowers all of a shell's orbitals alike, so the method is unreliable for such a gap.", "Band gap in r²SCAN+rVV10 itself, by our DFT code in the ground state: 0.60 eV, indirect, from the zone-boundary point k = (1, 0, 0) to a point near k = (0.5, 0.5, 0.26)."], "on_the_method": {"caveats": ["With the correction, the projection is 59% S p and 39% Tl s at the valence top, and 50% Tl s and 36% S p at the conduction bottom. Both edges have much S p in them. The correction lowers all of a shell's orbitals alike, so the method is unreliable for such a gap."]}}, "run_times": {"this_calculation": ["VASP, PBEsol-1/2 ground state and band-edge search, with the coarser runs that choose the correction (8 atoms, 5×5×5 k-mesh): 3.9 min on 16 vCPUs (AMD EPYC)."]}}